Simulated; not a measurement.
{"formula": "ScNi2", "space_group": "Fd-3m", "property": "surface energy and work function", "of": {"face": "(1 1 1)", "terminations": ["half a plane of Sc, with Ni at 0.49 Å beneath it as cut", "half a plane of Sc, with 3 Ni at 1.48 Å beneath it as cut"]}, "method": {"name": "r²SCAN on a slab", "program": "dft", "known_error": "In our r²SCAN tests, work functions were 0.2 eV too low on average and up to 0.7 (37 faces of 16 crystals), and five elements' mean surface energies within 21% of measurement; compounds' are untested."}, "notes": ["The slab has no spin, so any moment that Ni would take up at the face is left out.", "The surface stress is rough: in our test on one face of a metal, it went from 0.8 to 1.9 N/m with the mesh and the thickness.", "The cut leaves half of one plane on each side, and a face that ends in a whole plane can have very different values.", "The cut breaks 44.3 Sc–Ni (2.84 Å), 14.8 Ni–Ni (2.42 Å) and 9.8 Sc–Sc (2.97 Å) bonds per nm², for the two new faces together.", "The slab's two sides differ, so its energy and stress are their means, and any pair of numbers is in the order of the terminations.", "The slab is bare and stoichiometric. A learned potential (PET-OMat) chose its cut and starting positions, from which r²SCAN relaxed it, with its middle held. A reconstruction may have been missed, and no other thickness was tried."], "values": {"mean_surface_energy_J_per_m2": 2.1, "work_function_eV": [3.84, 3.11], "mean_tensile_surface_stress_averaged_over_directions_N_per_m": 1.8, "outer_atoms_move_out_from_slab_middle_A": [{"Sc": -0.15}, {"Sc": -0.19}]}, "structure": {"origin_choice": 2, "cell": {"a": 6.848}, "sites": [["Sc", "8a", 0.125, 0.125, 0.125], ["Ni", "16d", 0.5, 0.5, 0.5]], "relaxed_in": "r²SCAN", "starting_structure": "a measured one from the Crystallography Open Database", "slab": {"atoms": 48, "thickness_A": 15.8, "surface_cell": {"a": 4.84, "b": 8.39, "gamma": 90.0}}}, "ground_state": {"method": "r²SCAN", "program": "dft", "energy_above_hull_meV_per_atom": 0, "magnetic_order": "none"}, "notes_on_the_results": {"notes": ["Another cut of this face gives 2.13 J/m², as the mean of its two sides.", "Another cut of this face gives 2.16 J/m²."]}, "run_times": {"this_property": ["The learned potential PET-OMat, first guess at the structure, which DFT may not use (6 atoms): 8 s on 4 vCPUs (Intel Xeon).", "The learned potential PET-OMat, screening and relaxations of candidate slabs, 3 runs (at most 112 atoms): from 33 s (1 face) to 2.0 min (7 faces) on 16 vCPUs (AMD EPYC), summing to 3.6 min.", "r²SCAN relaxation in a fixed cell, 8 runs (cell with vacuum): from 26 s (24 atoms, 64 k-points, 4 steps) to 2.5 min (48 atoms, 40 k-points, 4 steps) on 16 vCPUs (AMD EPYC), summing to 9.8 min.", "r²SCAN single point, 11 runs: from 23 s (12 atoms, 1,216 k-points) to 2.5 min (60 atoms, 72 k-points, cell with vacuum) on 16 vCPUs (AMD EPYC), summing to 14 min.", "r²SCAN single point, 3 runs (6 atoms): from 45 s (2,448 k-points) to 92 s (2,592 k-points) on 4 vCPUs (AMD EPYC), summing to 3.0 min.", "Together these used 7.6 vCPU-hours.", "These runs were for 8 cuts of its faces together."]}}